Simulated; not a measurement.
{"formula": "Sr2PdZn2", "space_group": "Amm2", "property": "relaxed structure and formation energy", "method": {"name": "r²SCAN", "program": "dft", "known_error": "On alloys and other crystals with few anions or none in our tests, it missed measured formation enthalpies by 0.05 eV per atom and volumes by 1.5% on average. Its competing phases and elements may have used any of our builds. Put on one zero, their energies agreed within 0.13 meV per atom in nine of ten, but about one magnetic run in fifty ended in another state."}, "notes": ["A learned potential took the relaxation's first steps, and DFT finished it. No distortion of lower symmetry was looked for, except any that an order of spins or orbitals brings, so the crystal may be unstable against one.", "The hull is built from a list of measured and predicted phases of these elements, in the same method. Most of those were relaxed by a learned potential and then loosely by DFT, which in a few left the potential's cell as it was.", "In our tests the cohesive energies of 22 transition metals missed by 0.4 eV per atom on average, and a compound carries its elements' errors in proportion.", "The states at the Fermi level are averaged over about 0.1 eV.", "A label such as Sr1 counts that element's sites, in the structure's order.", "The formation energy is relative to fcc Sr (ferromagnetic in r²SCAN, unlike the real metal; the moments lower that metal by about 8 meV per Sr atom), fcc Pd (ferromagnetic in r²SCAN, unlike the real metal; the moments lower that metal by about 10 meV per Pd atom) and hcp Zn."], "values": {"formation_energy_eV_per_atom": -0.38, "energy_above_hull_meV_per_atom": 50, "cohesive_energy_eV_per_atom": 2.51, "band_gap_eV": 0.0, "states_at_fermi_level_per_eV_per_atom": 0.51, "unenhanced_sommerfeld_coefficient_mJ_per_K2_per_mol_of_atoms": 1.2, "density_g_per_cm3": 5.29, "volume_Å3_per_atom": 25.91, "magnetic_order": "none", "dimensions_of_bonding": 3, "is_polar": true, "nearest_neighbours_Å": {"Pd–Zn": 2.63, "Sr–Pd": 3.18, "Sr–Zn": 3.18}, "neighbours": {"Sr1": "4 Pd at 3.18 Å, 6 Zn (2 at 3.27 and 4 at 3.51 Å) and 1 Sr at 3.61 Å", "Sr2": "8 Zn (4 at 3.18 and 4 at 3.57 Å), 2 Pd at 3.27 Å and 1 Sr at 3.61 Å", "Pd": "3 Zn (2 at 2.63 and 1 at 2.67 Å) and 6 Sr (4 at 3.18 and 2 at 3.27 Å)", "Zn1": "1 Pd at 2.67 Å, 1 Zn at 2.79 Å (Pd–Zn–Zn 180°) and 8 Sr (4 at 3.51 and 4 at 3.57 Å)", "Zn2": "2 Pd at 2.63 Å, 1 Zn at 2.79 Å and 6 Sr (4 at 3.18 and 2 at 3.27 Å)"}, "lowest_mixture_of_other_formulas": [{"formula": "Sr2PdZn", "space_group": "Amm2", "share_of_atoms": 0.4, "formation_energy_eV_per_atom": -0.461, "structure_is_from": "our own calculations"}, {"formula": "SrZn2", "space_group": "Imma", "share_of_atoms": 0.3, "formation_energy_eV_per_atom": -0.246, "structure_is_from": "the Materials Project"}, {"formula": "SrPdZn", "space_group": "P6_3/mmc", "share_of_atoms": 0.3, "formation_energy_eV_per_atom": -0.573, "structure_is_from": "Alexandria"}], "energy_above_that_mixture_meV_per_atom": 50}, "structure": {"cell": {"a": 4.328, "b": 4.283, "c": 13.978}, "sites": [["Sr", "2a", 0, 0, 0], ["Sr", "2a", 0, 0, 0.2581], ["Pd", "2b", 0.5, 0, 0.4338], ["Zn", "2b", 0.5, 0, 0.6251], ["Zn", "2b", 0.5, 0, 0.8246]], "relaxed_in": "r²SCAN", "before_relaxation": {"source": "a calculated one from the Alexandria database", "space_group": "Amm2", "cell": {"a": 4.333, "b": 4.32, "c": 14.237}, "sites": [["Sr", "2a", 0, 0, 0], ["Sr", "2a", 0, 0, 0.259], ["Pd", "2b", 0.5, 0, 0.4333], ["Zn", "2b", 0.5, 0, 0.6244], ["Zn", "2b", 0.5, 0, 0.8252]]}}, "notes_on_the_results": {"notes": ["Another structure of this formula, one from Alexandria in space group C2/m, lies 41 meV per atom below the crystal. That structure has a formation energy of −0.421 eV per atom and 26.2 Å³ per atom, and is listed with 10 atoms in its primitive cell. On its own mesh of k-points, that structure's gap is zero in r²SCAN.", "No lower state came from starting with parallel spins. The first, coarse run had moments, which died in the relaxation."]}, "run_times": {"relaxation_and_ground_state": ["The learned potential PET-MAD, first guess at the structure, which DFT may not use (5 atoms): 11 s on 4 vCPUs (AMD EPYC).", "r²SCAN single point, 5 runs (5 atoms): from 7 s (280 k-points, light settings) to 21 s (280 k-points, spin-polarised, light settings) on 4 vCPUs, summing to 79 s.", "r²SCAN relaxation, 2 runs (5 atoms, 4 steps): 11 s (672 k-points) and 22 s (288 k-points, spin-polarised) on 16 vCPUs (Intel Xeon).", "r²SCAN single point with band energies (5 atoms, 324 k-points, bands at 286 k-points): 33 s on 4 vCPUs (AMD EPYC).", "Together these used 17 vCPU-minutes."]}}